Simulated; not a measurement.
{"formula": "Ba2Nb5O9", "space_group": "P4/mmm", "property": "barrier to an atom's migration", "of": {"atom": "O", "mechanism": "vacancy", "path": "the easiest"}, "method": {"name": "r²SCAN in a supercell, on paths from nudged elastic bands in the learned potential PET-MAD", "program": "The DFT code, with UPET 0.3.1 and ASE 3.30 for the paths"}, "notes": ["The barrier is the least energy, above the lowest form of one isolated vacancy, at which the hops that were found join into an endless path. The energy to make the vacancy, its binding to other defects, and zero-point motion are left out.", "The supercell has 128 atoms and repeats every 11.8 Å, with the crystal's lattice held. The vacancy is neutral, since the crystal is a metal.", "The potential's own values come from structures that the learned potential PET-MAD relaxed and DFT didn't. The potential was trained on r²SCAN.", "An element's sites are numbered in the order in which the structure lists them.", "Fixed settings of the search for hops, unless a run says otherwise: BFGS relaxes the defect's forms to 0.015 eV/Å or for 150 steps, whichever comes first. A band starts with 5 to 9 images between its ends, and has springs of 1 eV/Å² and the improved tangent. FIRE moves it to 0.3 eV/Å or for 25 steps, and then, with its top image climbing and looser limits for the others, to 0.04 eV/Å or for 80 steps. A band that passes a resting place is split there. A top image that hasn't settled is then moved on its own, by BFGS. A hop is given up if its ends relax to other places, if over 0.12 eV/Å is left on its top image, or if an atom jumps over 2.2 Å between images. In a larger cell BFGS relaxes each form and saddle to 0.01 eV/Å or for 110 steps, with a saddle kept from moving along its band. Any band still running 120 minutes into the search is stopped, and so is any relaxation at 180 minutes.", "Fixed settings of DFT's correction of a hop: it takes up to 10 quasi-Newton steps, which start from the potential's force constants and move no atom over 0.2 Å. They end once the next is predicted to change the energy by under 0.02 eV, or 0.06 after the last that is allowed, and that change is added. A saddle whose first forces reach 0.15 eV/Å (rms) is also tested by a step off it, if any step is left."], "caution": "Some of these results are doubtful; see the notes after them.", "structure": {"cell": {"a": 4.179, "c": 12.246}, "sites": [["Ba", "2g", 0, 0, 0.1681], ["Nb", "1c", 0.5, 0.5, 0], ["Nb", "2e", 0, 0.5, 0.5], ["Nb", "2h", 0.5, 0.5, 0.337], ["O", "1b", 0, 0, 0.5], ["O", "2f", 0, 0.5, 0], ["O", "2h", 0.5, 0.5, 0.1606], ["O", "4i", 0, 0.5, 0.3273]], "relaxed_in": "r²SCAN", "starting_structure": "a measured one from the Crystallography Open Database"}, "values": {"barrier_eV": 1.56, "path_crosses_the_crystal": "in the ab plane", "hops_calculated_in_DFT": [{"between": "O3 and O2", "length_Å": 2.87, "direction": "in the ac plane", "saddle_above_the_lowest_form_eV": 1.56}], "energy_above_the_lowest_form_eV": {"O3": 0.0, "O1": 0.18}, "neighbours_of_the_moving_atom": {"at_the_limiting_saddle": "1 Nb at 1.86 Å and 2 Ba at 2.56 Å", "nearest_other_atom_there": "O at 2.73 Å", "nearest_Nb_there_had_they_not_moved": "1.68 Å", "nearest_Nb_when_it_is_on_its_lattice_site": "2 at 2.09 Å"}, "by_the_learned_potential_alone": {"barrier_without_size_correction_eV": 1.26, "energies_along_the_limiting_hop_without_size_correction_eV": [0.16, 0.49, 1.01, 1.26, 1.07, 0.77, 0.65], "limiting_hop_bows_by_Å": 0.2}}, "ground_state": {"method": "r²SCAN", "program": "dft", "energy_above_hull_meV_per_atom": 0, "magnetic_order": "none"}, "notes_on_the_results": {"notes": ["As the potential relaxes it in this supercell, without DFT, the vacancy is lowest at O1. It is 0.16 eV higher at O3, 0.54 eV higher at O4 and 0.65 eV higher at O2.", "The barrier isn't corrected for the strain between the defect and its periodic copies, which is often worth 0.1 eV. The potential's correction, from a cell of 256 atoms (16.7 Å), wasn't applied, since the potential is too far from r²SCAN here.", "On the potential's vacancy and saddle, r²SCAN found forces of 0.27 eV/Å (rms). Relaxing them in r²SCAN moved atoms by up to 0.07 Å. That took 4 steps for the vacancy and 4 steps for the saddle.", "Joining hops into one network in all three directions takes 3.14 eV, by a calculation that rests partly on structures which only the potential relaxed.", "In the supercell the potential has 1.26 eV for the saddle that limits its own easiest path, and on the same structures, with no atom moved, a second potential, PET-OMat, has 1.28 eV.", "The search follows a limited number of forms and hops, and can miss a lower path. Of 14 candidate hops, 6 were followed to a saddle."]}, "run_times": {"this_property": ["The learned potential PET-MAD, relaxations and nudged elastic bands for a vacancy's hops (127 atoms, at least 6 paths, minima and saddles relaxed again with 255 atoms): 8.9 min on 16 vCPUs (Intel Xeon).", "The learned potential PET-MAD, finite-difference Hessian to precondition DFT's steps, 3 runs (127 atoms): 3.1 to 3.2 min each on 4 vCPUs (Intel Xeon), summing to 9.4 min.", "r²SCAN single point, 15 runs (127 atoms, 36 k-points): 55 s to 4.7 min each on 16 vCPUs (AMD EPYC), summing to 35 min.", "Together these used 12 vCPU-hours."]}}